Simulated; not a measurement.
{"formula": "Rh2CuSn", "space_group": "Fm-3m", "property": "phonon-limited electrical resistivity", "method": {"name": "Harmonic phonons and their coupling to the electrons by linear response in PBEsol, with spin–orbit coupling, and then the Boltzmann equation, whose result our own script scales to the converged plasma energy", "program": "dft", "known_error": "In our tests on 16 heavy metals it gave 0.6 to 1.3 times the measured resistivities, and typically 0.85 times."}, "notes": ["The mesh of phonons stands for a supercell 13 Å wide. The electrons' smearing of 0.4 eV, with which the phonons were calculated, can hide a weak charge-density wave. For the sums over the Fermi surface, the phonons and their coupling were interpolated onto a much denser mesh.", "The wire is a square one along an edge of the cubic cell, whose walls scatter every electron diffusely. Wires in other directions may differ: in our two tests on cubic metals, they gave up to 7% more in NiAl, and about twice as much in ReO₃.", "In our tests on 19 superconductors, which were without spin–orbit coupling, λ in PBEsol missed the value inferred from experiment by a factor of 1.4 on average.", "It's in PBEsol since the DFT code's linear response in r²SCAN doesn't take spin–orbit coupling."], "caution": "Some of these results are doubtful; see the notes after them.", "values": {"resistivity_300K_microohm_cm": 5.1, "resistivity_rise_300K_percent_per_K": 0.36, "resistivity_77K_microohm_cm": 0.88, "resistivity_of_8nm_wire_along_best_of_three_axes_300K_microohm_cm": 27, "current_weighted_mean_free_path_300K_nm": 32, "drude_lifetime_300K_fs": 39, "electronic_thermal_conductivity_by_wiedemann_franz_300K_W_per_m_K": 140, "plasma_energy_eV": 4.9, "root_mean_square_fermi_speed_1e6_m_per_s": 0.56, "states_of_both_spins_at_fermi_level_per_eV_per_atom": 0.42, "electron_phonon_coupling_lambda": 0.1, "transport_electron_phonon_coupling": 0.11, "phonon_energy_below_which_half_of_the_transport_coupling_lies_meV": 14, "phonon_energy_below_which_half_of_the_resistivity_at_77K_lies_meV": 13}, "structure": {"cell": {"a": 6.154}, "sites": [["Rh", "8c", 0.25, 0.25, 0.25], ["Cu", "4a", 0, 0, 0], ["Sn", "4b", 0.5, 0.5, 0.5]], "relaxed_in": "r²SCAN", "starting_structure": "a measured one from the Crystallography Open Database"}, "ground_state": {"method": "r²SCAN", "program": "dft", "energy_above_hull_meV_per_atom": 0, "magnetic_order": "none"}, "notes_on_the_results": {"notes": ["The values aren't for the structure given, but for the one to which it relaxes again in PBEsol without spin–orbit coupling, where its volume is 1.3% smaller.", "In μΩ cm, the resistivity is 1207 times the transport coupling, λ_tr, over the square of the plasma energy in eV, times 0.97 for how fully 300 K excites the phonons, and times 0.96 for the rest: the current favours the states that scatter least, and the bands change within kT of the Fermi level. The rise with temperature and the value at 77 K are by Ziman's formula, which at 77 K lay 10 to 80% above the full Boltzmann equation in our tests.", "The mean free path isn't scaled to the converged plasma energy, and its convergence with the mesh for the Fermi surface wasn't checked. With an eighth of the points on the mesh for the Fermi surface, the resistivity comes out within 1%, and the wire's differs by 8%. The full mesh's density of states is within 3% of the converged one. The phonons' own mesh wasn't refined. The phonons were calculated directly at none of the wavevectors that would double the primitive cell, so an instability there could be missed."]}, "run_times": {"this_property": ["PBEsol single point (4 atoms, 6×6×6 k-mesh): 6 s on 4 vCPUs (AMD EPYC).", "PBEsol relaxation, 2 runs (4 atoms, 4 steps): 6 s (9×9×9 k-mesh) and 13 s (15×15×15 k-mesh) on 4 vCPUs (AMD EPYC).", "PBEsol+SOC DFPT electron–phonon coupling with its ground state, Boltzmann resistivity and Eliashberg equations (4 atoms, 9×9×9 k-mesh, 3×3×3 q-mesh, 22×22×22 fine k- and q-mesh): 22 min on 60 vCPUs (Intel Xeon).", "Together these used 22 vCPU-hours."]}}